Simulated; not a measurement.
{"formula": "BaSrTiS4", "space_group": "P2_1/m", "property": "effective masses", "method": {"name": "r²SCAN+rVV10 without spin–orbit coupling or phonons, as the bare bands' conductivity masses, averaged over each edge's carriers at 300 K", "program": "The DFT code and BoltzTraP2 26.3.1", "known_error": "In our tests against HSE06 with spin–orbit coupling, r²SCAN's mean masses were 8% off for the electrons of 12 semiconductors and 13% off for the holes of nine, which were mostly too light."}, "notes": ["A carrier's mass is the harmonic mean over directions.", "The distance to the next band is the least at one k-point, among the states within 0.1 eV of the edge.", "Coordinates of k are in the reciprocal axes of the conventional cell.", "The remaining notes are on the crystal's structure and ground state.", "The gap in r²SCAN+rVV10 is typically 20 to 30% too narrow, by our tests."], "caution": "Some of these results are doubtful; see the notes after them.", "structure": {"cell": {"a": 6.799, "b": 6.709, "c": 8.652, "beta": 108.51}, "sites": [["Ba", "2e", 0.2219, 0.25, 0.4296], ["Sr", "2e", 0.2805, 0.25, 0.9515], ["Ti", "2e", 0.7203, 0.25, 0.8062], ["S", "2e", 0.902, 0.25, 0.0715], ["S", "2e", 0.9188, 0.25, 0.6399], ["S", "4f", 0.503, 0.0059, 0.2508]], "relaxed_in": "r²SCAN+rVV10", "starting_structure": "a calculated one from the Alexandria database"}, "values": {"electron_mass_mₑ": 1.5, "electron_masses_by_direction_mₑ": {"along b": 0.98, "along c": 1.1, "normal to the bc plane": 14}, "electron_density_of_states_mass_mₑ": 2.6, "effective_density_of_conduction_states_at_300_K_per_cm3": 1.1e+20, "conduction_bottom_at": "near k = (0.27, 0, 0.03)", "distance_to_the_next_conduction_band_eV": 0.19, "hole_mass_mₑ": 1.4, "hole_masses_by_direction_mₑ": {"along b": 0.54, "at 18° from c": 4.9, "at 18° from the normal to the bc plane": 10}, "hole_density_of_states_mass_mₑ": 4.4, "effective_density_of_valence_states_at_300_K_per_cm3": 2.3e+20, "valence_top_at": "near k = (0.44, 0, 0.18)", "distance_to_the_next_valence_band_eV": 0.06}, "ground_state": {"method": "r²SCAN+rVV10", "program": "dft", "energy_above_hull_meV_per_atom": 20, "magnetic_order": "none"}, "notes_on_the_results": {"notes": ["The valence band comes within 0.02 eV of its top at a point near k = (0.27, 0, 0.03) too.", "HSE06 puts the conduction bottom at zone-boundary point k = (0.5, 0, 0), so the electrons' masses may differ from these.", "HSE06 puts the valence top near k = (0.27, 0, 0.03), so the holes' masses may differ from these."]}, "run_times": {"this_property": ["r²SCAN+rVV10 single point with band energies, 5 runs (14 atoms, 24 k-points): from 8 s (bands at 48 k-points) to 30 s (bands at 256 k-points) on 16 vCPUs (AMD EPYC), summing to 99 s.", "r²SCAN+rVV10 single point with band energies (14 atoms, 24 k-points, bands at 2 k-points): 11 s on 4 vCPUs (AMD EPYC).", "BoltzTraP2, band interpolation and Boltzmann transport (14 atoms, 8 bands, 526 irreducible k-points): 6 s on 4 vCPUs (AMD EPYC).", "Together these used 28 vCPU-minutes."]}}